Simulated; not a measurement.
{"defect": "La in place of Ta", "place": "0.8 Å from the electrode's outer plane at interface 1", "stack": "amorphous Al₂O₃ between TaN(001) electrodes with 4.8 more O per nm²", "series": ["The electrode's outermost Ta site at interface 1, in a stack of amorphous Al₂O₃ between TaN(001) electrodes with 4.8 more O per nm², by what takes it", "La in place of Ta, in a stack of amorphous Al₂O₃ between TaN(001) electrodes with 4.8 more O per nm², by its depth"], "model": "The clean cell has 327 atoms and an area of 126 Å², with sides of 11.2 and 11.2 Å. It repeats the electrode and the oxide with no vacuum, so it's a shorted capacitor with two interfaces, whose outer planes of metal are 19.5 Å apart. The electrode is 5 atomic planes of stoichiometric rock-salt TaN(001). It has r²SCAN's lattice. The oxide has 6 O atoms beyond its formula for each interface. So thin a glass lies partly in layers along the electrodes. In r²SCAN this glass's bands lie about 0.4 eV higher in its middle than near its faces, which a charged defect feels, and which the given edges average out. The learned potential PET-MAD melted the oxide and cooled it over 19 ps to its bulk's density, with springs that kept the electrode whole and the layers from mixing. r²SCAN took the lowest of 3 such stacks, tried 28 local disturbances on it (none of the last round lowered it by over 0.06 eV), and relaxed its atoms and period. It is one model, and a real interface has many structures. A barrier comes from a straight line through the oxide's inner potentials, extended towards the metal, though in a glass they can bend. ", "method": "Plane-wave PAW DFT, with waves that fade out about a cutoff of 510 eV and end at 561, a shifted 2×2×1 k-mesh and 0.2 eV of Gaussian smearing, extrapolated to none. The meta-GGA r²SCAN relaxed all the atoms. The screened hybrid HSE06, the meta-GGA LAK and the GGA PBEsol are single points on its structures. Each functional's last run had a search for lower electronic states, and a free spin unless a note says otherwise. A hybrid gives the oxide the widest gap of these, and is the least suited to the metal. The learned potential PET-MAD relaxed 21 starts at this site. r²SCAN relaxed 4 of the resulting forms. Before r²SCAN's lowest form was chosen, another learned potential relaxed 64 distortions of the best so far, which gave no new form to try. The lattice is the clean stack's. Every formation energy includes r²SCAN's step to a 4×4×1 mesh, which is −0.00 eV. The oxide's band edges are its bulk's in the same functional, lined up by the potential at its inner atoms. A glass's lie in the tails of its bands. The cell is neutral, so any charge on the defect comes from the electrodes, whose Fermi level sets it. Every value is for this cell's 8.0 × 10¹³ defects per cm², with no correction to a lone defect. Inside the oxide that density favours smaller charges, lowers a positive defect's levels and raises a negative one's. No value has vibrations or temperature.", "known_errors": "Against 10 measured barriers for electrons, in stacks with stoichiometric interfaces, HSE06 was 1.34 eV off on average (42% of their size), mostly too low. That failed our check, as it did no better between like cases than predicting no change. Against 8 measured barriers for electrons, in stacks with oxidised interfaces, HSE06 was 0.80 eV off on average (25% of their size), mostly too low. That failed our check, as it did no better between like cases than predicting no change. A defect's shift of the barrier had the measured sign in 9 of 9 cases in HSE06, as a median over sites, though 7 of those medians were under 0.1 eV. No formation energy or size of a shift was checked. Where this model's barriers differ from a real gate's, a defect inside the oxide can take another charge there, and its energy differs by about its charge times that. In r²SCAN, doubling the cell's area (at one k-point) lowered the formation energies of charged defects inside the oxide by 0.07 to 0.21 eV in HfO₂ (four cases, averaging 3.5% of their mean size) and by 0.4 to 0.5 eV in SiO₂ (three, 23%). It moved two in amorphous Al₂O₃ by −0.1 and +0.7 eV, the second of which had rebuilt the small cell's glass, and two at an interface by up to 0.06 eV. A harder search, from other random starts, agreed within 0.02 eV in 22 of 23 sampled cases, and lowered one O vacancy in a glass by 1.4 eV (23%). Both used only PET-MAD. Further starts from another learned potential lowered 5 of 50 cases by over 0.1 eV, by a median of 0.4 eV (19%) and up to 4.8, and the method says whether this case had those. No search annealed, so a lower form can still be missed, above all in a glass.", "notes": ["In r²SCAN the bonding also changed over 5 Å from the defect (Al251–O301), which is particular to this model, and the bands' shifts include that dipole. Atoms there moved by up to 0.8 Å, so in another cell the energy could differ by half an eV or more."], "conventions": "A formation energy exchanges atoms with double hcp La and bcc Ta. A solid element has its r²SCAN structure and no spin, and a hybrid's energy for a metal is a doubtful zero. Edges and peaks count from the Fermi level, and the near atoms' places from the defect, with z rising through the oxide from interface 1 to 2. The barrier runs from the Fermi level to the oxide's conduction edge. The bands' shift fades towards a far electrode because the two are shorted. The barrier's shift follows that of the bands back to the nearer interface, and a positive one raises the electrode's effective work function.", "the_site_in_the_clean_stack_in_r²SCAN": [{"atom": "Ta130", "bonds_angstrom": ["N 2.06", "O 2.12", "N 2.14", "N 2.14", "N 2.24", "N 2.39"], "bader_charge": 2.2}], "formation_energy_eV": {"HSE06": -1.66, "LAK": -1.62, "r²SCAN": -1.73, "PBEsol": -1.32}, "shift_of_that_barrier_eV": {"HSE06": -0.14, "LAK": -0.14, "r²SCAN": -0.13, "PBEsol": -0.1}, "agreement_of_the_functionals": {"formation_energy": "the same sign in all, with a spread of 0.41 eV, or 26% of its mean size", "shift_of_the_barrier": "the same sign in all, with a spread of 0.04 eV, or 31% of its mean size"}, "relaxed_structure": {"r²SCAN": {"bonds_angstrom": {"La328": {"O235": 2.36, "N115": 2.48, "N127": 2.51, "N111": 2.52, "O293": 2.57, "N105": 2.57, "N103": 2.8, "O192": 3.03}}, "new_bonds_between_host_atoms_angstrom": {"O235–Al241": 1.72, "O237–Al285": 1.88, "Al253–O302": 1.82}, "broken_bonds_angstrom": {"O235–Al253": 3.13, "O237–Al241": 3.34, "Al251–O301": 2.84}, "largest_move_of_a_host_atom_angstrom": {"within 5 Å": 1.32, "beyond": 0.81}, "near_atoms_angstrom": {"La328": [0.0, 0.0, 0.0], "O235": [-0.29, 1.23, 2.0], "N115": [0.47, -2.25, -0.93], "N127": [2.26, 0.5, -0.95], "N111": [-0.44, 2.29, -0.96], "O293": [-1.41, -1.9, 1.0], "N105": [-2.34, -0.37, -0.99], "N103": [-0.1, -0.03, -2.8], "O192": [2.35, -1.49], "O238": [1.8, 2.45, 1.07], "Ta119": [2.64, -1.82, -0.6], "Ta109": [-1.88, -2.55, -0.81], "Ta129": [1.82, 2.7, -0.77], "Al310": [1.24, 1.8, 2.58], "Al253": [-1.22, -1.68, 2.68], "Ta123": [-2.75, 1.76, -0.99], "Al241": [-1.94, 1.52, 2.39]}}}, "electrons": {"HSE06": {"bader_charges": {"La328": 2.06, "O235": -1.64, "N115": -1.74, "N127": -1.75, "N111": -1.76, "O293": -1.48, "N105": -1.75}, "their_changes_from_the_clean_stack": {"O235": -0.02, "N115": 0.06, "N127": 0.02, "N111": 0.02, "O293": -0.09, "N105": 0.04}, "spin_on_the_near_atoms_muB": 0.0, "shift_of_the_oxide's_bands_eV_by_distance_from_that_interface": {"4 Å": -0.1, "7 Å": -0.08, "10 Å": -0.14, "13 Å": -0.11, "15 Å": -0.07}}, "LAK": {"bader_charges": {"La328": 2.05, "O235": -1.65, "N115": -1.78, "N127": -1.8, "N111": -1.8, "O293": -1.49, "N105": -1.79}, "their_changes_from_the_clean_stack": {"O235": -0.02, "N115": 0.08, "N127": 0.04, "N111": 0.04, "O293": -0.09, "N105": 0.04}, "spin_on_the_near_atoms_muB": 0.0, "shift_of_the_oxide's_bands_eV_by_distance_from_that_interface": {"4 Å": -0.1, "7 Å": -0.08, "10 Å": -0.14, "13 Å": -0.11, "15 Å": -0.07}}, "r²SCAN": {"bader_charges": {"La328": 2.01, "O235": -1.64, "N115": -1.71, "N127": -1.73, "N111": -1.73, "O293": -1.47, "N105": -1.72}, "their_changes_from_the_clean_stack": {"O235": -0.02, "N115": 0.07, "N127": 0.02, "N111": 0.03, "O293": -0.09, "N105": 0.04}, "spin_on_the_near_atoms_muB": 0.0, "shift_of_the_oxide's_bands_eV_by_distance_from_that_interface": {"4 Å": -0.09, "7 Å": -0.07, "10 Å": -0.13, "13 Å": -0.1, "15 Å": -0.07}}, "PBEsol": {"bader_charges": {"La328": 1.93, "O235": -1.6, "N115": -1.62, "N127": -1.64, "N111": -1.64, "O293": -1.41, "N105": -1.62}, "their_changes_from_the_clean_stack": {"O235": -0.02, "N115": 0.06, "N127": 0.02, "N111": 0.02, "O293": -0.09, "N105": 0.04}, "spin_on_the_near_atoms_muB": 0.0, "shift_of_the_oxide's_bands_eV_by_distance_from_that_interface": {"4 Å": -0.07, "7 Å": -0.05, "10 Å": -0.11, "13 Å": -0.09, "15 Å": -0.06}}}, "run_times": ["search of the defect's forms with the learned potential PET-MAD (327 atoms): 547 s on 16 vCPUs (Intel Xeon).", "relaxation with r²SCAN, 5 runs (327 atoms): 197 to 2,737 s each on 16 vCPUs (AMD EPYC, AMD EPYC 9755, Intel Xeon).", "single point with r²SCAN, 4 runs (327 atoms): 277 to 1,456 s each on 32 vCPUs (AMD EPYC).", "relaxations with a learned potential, and not DFT (327 atoms): 12 s on one shared H100.", "relaxation with r²SCAN (327 atoms): 26 s on one H100.", "single point with HSE06 (327 atoms): 200 s on one H200.", "single point with HSE06 (327 atoms): 254 s on one H100.", "single point with LAK, 2 runs (327 atoms): 797 to 3,172 s each on 32 vCPUs (AMD EPYC, AMD EPYC 9755).", "single point with PBEsol, 2 runs (327 atoms): 501 to 1,438 s each on 32 vCPUs (AMD EPYC, AMD EPYC 9755)."]}